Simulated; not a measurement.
{"formula": "KFeVS3", "space_group": "P2_1/m", "property": "effective masses", "method": {"name": "r²SCAN without spin–orbit coupling or phonons, as the bare bands' conductivity masses, averaged over each edge's carriers at 300 K", "program": "The DFT code and BoltzTraP2 26.3.1"}, "notes": ["A carrier's mass is the harmonic mean over directions.", "The distance to the next band is the least at one k-point, among the states within 0.1 eV of the edge.", "The moments are held in their order, which a real crystal may have lost at 300 K. Another order, even of nearly the same energy, can halve or double a heavy mass.", "Values are capped at 50 mₑ. A heavier mass is only rough, and the interpolation's noise can make it far too light.", "The remaining notes are on the crystal's structure and ground state.", "r²SCAN's large moments can open a gap in a chalcogenide or pnictide of Fe, Co or Ni that is really a metal, as FeSe is, though a real gap may also be over twice as wide.", "r²SCAN can choose the wrong magnetic order, or give one to a crystal that really has none."], "caution": "Some of these results are doubtful; see the notes after them.", "values": {"electron_mass_mₑ": 5.3, "electron_masses_by_direction_mₑ": {"along b": 2.6, "along c": 6.1, "normal to the bc plane": "over 50"}, "electron_density_of_states_mass_mₑ": 7.6, "effective_density_of_conduction_states_at_300_K_per_cm3": 5.3e+20, "distance_to_the_next_conduction_band_of_its_spin_eV": 0.0, "hole_mass_mₑ": 2.2, "hole_masses_by_direction_mₑ": {"along b": 0.98, "along a": 2.7, "normal to the ab plane": "over 50"}, "hole_density_of_states_mass_mₑ": 3.6, "effective_density_of_valence_states_at_300_K_per_cm3": 1.7e+20, "distance_to_the_next_valence_band_of_its_spin_eV": 0.08}, "structure": {"cell": {"a": 8.118, "b": 3.656, "c": 9.425, "beta": 116.68}, "sites": [["K", "2e", 0.0034, 0.25, 0.2437], ["Fe", "2e", 0.531, 0.25, 0.6247], ["V", "2e", 0.4656, 0.25, 0.1547], ["S", "2e", 0.3414, 0.25, 0.864], ["S", "2e", 0.6678, 0.25, 0.453], ["S", "2e", 0.7499, 0.25, 0.8694]], "relaxed_in": "r²SCAN", "starting_structure": "a calculated one from the Open Quantum Materials Database"}, "ground_state": {"method": "r²SCAN", "program": "dft", "energy_above_hull_meV_per_atom": 18, "magnetic_order": "antiferromagnetic"}, "notes_on_the_results": {"notes": ["Electrons: 2.58 mₑ along b, 6.11 along c and 65 normal to the bc plane, with a harmonic mean of 5.29. Their density-of-states mass, with all bands and valleys, is 7.60 mₑ. At the edge's own wavevector, the next band of its spin lies 0.10 eV higher. Among the states within 0.1 eV of the edge, that vertical distance falls to zero.", "Holes: 0.98 mₑ along b, 2.70 along a and 240 normal to the ab plane, with a harmonic mean of 2.16. Their density-of-states mass, with all bands and valleys, is 3.61 mₑ. At the edge's own wavevector, the next band of its spin lies 0.19 eV lower. Among the states within 0.1 eV of the edge, that vertical distance falls to about 0.08 eV.", "The gap of these bands, 0.33 eV, is well under HSE06's, 1.35, but HSE06 can overstate the gaps of such compounds, so either may be the nearer.", "The real crystal may be a metal, without these band edges.", "The magnetic cell is twice as large as the crystal's primitive cell. That folds the bands, so the next band can be the same one, brought from another wavevector."], "on_the_method": {"known_error": "We have no test on magnets or on bands as narrow as its electrons', whose masses depend strongly on the functional, and whose real carriers often hop as small polarons."}}, "run_times": {"this_property": ["r²SCAN single point with band energies, 7 runs (24 atoms, 80 k-points, spin-polarised): from 16 s (bands at 35 k-points) to 2.2 min (bands at 320 k-points) on 16 vCPUs, summing to 6.4 min.", "BoltzTraP2, band interpolation and Boltzmann transport (24 atoms, 14 bands, 586 irreducible k-points): 14 s on 4 vCPUs (Intel Xeon).", "Together these used 1.7 vCPU-hours."]}}